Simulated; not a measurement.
{"formula": "Ba6In2O", "space_group": "P2_1/c", "property": "plasma frequency and Fermi velocity", "method": {"name": "r²SCAN", "program": "The DFT code and BoltzTraP2 26.3.1", "known_error": "In our tests on 28 metals, its plasma frequencies missed the measured ones by 13% in the median and were mostly too high, most of all in the magnets Fe and FeSn, at 1.7 and 2.6 times the measured."}, "notes": ["BoltzTraP2 interpolated the bands from 1629 irreducible k-points. The sums over the Fermi surface are at 300 K, without spin–orbit coupling. The plasma frequency is Drude's, unscreened. All electrons are taken to have one mean free path λ, which isn't calculated. Correlations that make electrons heavier are left out.", "These are the figures of the magnetic order that is given, and can change much with that order.", "The remaining notes are on the crystal's structure and ground state.", "r²SCAN can give a metal moments that are too large, or that the real one lacks, and can choose the wrong order."], "caution": "The crystal's structure or ground state is in some doubt; see the notes after the results.", "structure": {"cell": {"a": 8.001, "b": 7.983, "c": 13.874, "beta": 125.32}, "sites": [["Ba", "4e", 0.1576, 0.0043, 0.2369], ["Ba", "4e", 0.2573, 0.743, 0.0395], ["Ba", "4e", 0.2977, 0.2212, 0.0411], ["In", "4e", 0.2587, 0.0208, 0.7487], ["O", "2a", 0, 0, 0]], "relaxed_in": "r²SCAN", "starting_structure": "a calculated one from the Alexandria database"}, "values": {"plasma_frequency_eV": 1.78, "rms_fermi_velocity_1e5_m_per_s": 2.43, "resistivity_times_mean_free_path_1e-16_ohm_m2": 41.1, "lowest_plasma_frequency_eV": 1.71, "highest_plasma_frequency_eV": 1.82, "resistivity_times_mean_free_path_along_best_axis_1e-16_ohm_m2": 38.8, "resistivity_times_mean_free_path_along_worst_axis_1e-16_ohm_m2": 45.3, "spin_polarisation_of_current_percent": 2}, "ground_state": {"method": "r²SCAN", "program": "dft", "energy_above_hull_meV_per_atom": 25, "magnetic_order": "ferromagnetic", "kind_of_order_is_decided_in_this_method": false}, "notes_on_the_results": {"notes": ["The plasma frequency is 1.82 eV at 6° from the normal to the bc plane, 1.80 along b and 1.71 at 6° from c, with a root mean square of 1.78.", "The resistivity times λ is 38.8 × 10⁻¹⁶ Ω m² at 17° from a, 39.7 along b and 45.3 at 17° from the normal to the ab plane, with a harmonic mean of 41.1.", "The mean plasma frequency is 1.27 eV for the majority spin and 1.25 eV for the minority spin, which add in squares. In these sums the two spins have 0.45 and 0.38 states per eV and atom, with root-mean-square velocities of 2.35 and 2.51 × 10⁵ m/s. With one relaxation time, the current's spin polarisation is 2%, in favour of the majority spin.", "The remaining notes are on the crystal's structure and ground state.", "The magnetic order is undecided, since no order with opposed spins was tried."]}, "run_times": {"this_property": ["r²SCAN single point with band energies, 11 runs (18 atoms, 126 k-points, spin-polarised): from 87 s (bands at 33 k-points) to 4.0 min (bands at 543 k-points) on 16 vCPUs (AMD EPYC), summing to 31 min.", "BoltzTraP2, band interpolation and Boltzmann transport, 5 runs (18 atoms, 24 bands): from 2 s (33 irreducible k-points) to 13 s (1,629 irreducible k-points) on 4 vCPUs (AMD EPYC), summing to 24 s.", "Together these used 8.3 vCPU-hours."]}}